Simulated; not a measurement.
{"formula": "WRh2Pd4", "space_group": "C2/m", "property": "plasma frequency and Fermi velocity", "method": {"name": "r²SCAN", "program": "The DFT code and BoltzTraP2 26.3.1", "known_error": "In our tests on 28 metals, its plasma frequencies missed the measured ones by 13% in the median and were mostly too high, most of all in the magnets Fe and FeSn, at 1.7 and 2.6 times the measured."}, "notes": ["BoltzTraP2 interpolated the bands from 4450 irreducible k-points. The sums over the Fermi surface are at 300 K, without spin–orbit coupling. The plasma frequency is Drude's, unscreened. All electrons are taken to have one mean free path λ, which isn't calculated. Correlations that make electrons heavier are left out."], "structure": {"cell": {"a": 8.615, "b": 3.848, "c": 6.221, "beta": 98.67}, "sites": [["W", "2a", 0, 0, 0], ["Rh", "4i", 0.2911, 0, 0.8692], ["Pd", "4i", 0.1448, 0, 0.4206], ["Pd", "4i", 0.4305, 0, 0.283]], "relaxed_in": "r²SCAN", "starting_structure": "a calculated one from the Alexandria database"}, "values": {"plasma_frequency_eV": 3.89, "rms_fermi_velocity_1e5_m_per_s": 3.58, "resistivity_times_mean_free_path_1e-16_ohm_m2": 12.8, "lowest_plasma_frequency_eV": 3.68, "highest_plasma_frequency_eV": 4.03, "resistivity_times_mean_free_path_along_best_axis_1e-16_ohm_m2": 12.6, "resistivity_times_mean_free_path_along_worst_axis_1e-16_ohm_m2": 13.0}, "ground_state": {"method": "r²SCAN", "program": "dft", "energy_above_hull_meV_per_atom": 62, "magnetic_order": "none"}, "notes_on_the_results": {"notes": ["The plasma frequency is 4.03 eV at 16° from [101], 3.95 at 2° from [10−1] and 3.68 along b, with a root mean square of 3.89. On their own k-mesh, these sums have 0.66 states per eV and atom at the Fermi level.", "The resistivity times λ is 12.6 × 10⁻¹⁶ Ω m² along a, 12.9 along b and 13.0 normal to the ab plane, with a harmonic mean of 12.8."]}, "run_times": {"this_property": ["r²SCAN single point with band energies, 11 runs (7 atoms, 480 k-points): from 11 s (bands at 320 k-points) to 19 s (bands at 1,112 k-points) on 16 vCPUs (AMD EPYC), summing to 2.5 min.", "BoltzTraP2, band interpolation and Boltzmann transport, 3 runs (7 atoms, 6 bands): from 4 s (216 irreducible k-points) to 12 s (1,614 irreducible k-points) on 4 vCPUs (Intel Xeon), summing to 20 s.", "BoltzTraP2, band interpolation and Boltzmann transport (7 atoms, 6 bands, 4,450 irreducible k-points): 54 s on 32 vCPUs (Intel Xeon).", "Together these used 71 vCPU-minutes."]}}